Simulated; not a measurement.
{"formula": "Zn4InGaO7", "space_group": "P6_3/mmc", "property": "elastic stiffness", "method": {"name": "r²SCAN, from the stresses under strains of about 1% with the atoms relaxed, at 0 K", "program": "dft", "known_error": "In our tests of r²SCAN on semiconductors and insulators without moments, the bulk modulus was typically 6% from the measured one (167 crystals), and the shear modulus 4%, mostly too high (57)."}, "notes": ["The constants are the independent ones, in Voigt's notation, with x along a and y in the plane of a and b.", "The first three moduli are a polycrystal's, as Hill's means of Reuss's and Voigt's bounds, and they give the sound speeds and the Debye temperature. The hydrostatic bulk modulus is a single crystal's, in the limit of zero pressure. The minimum conductivity is Cahill's estimate of what vibrations alone would carry in the same solid fully disordered, at high temperature, and isn't the crystal's.", "An elastically stable crystal can still have unstable vibrations.", "The remaining notes are on the crystal's structure and ground state.", "The gap of an oxide of Zn, Cd, In or tetravalent Sn in r²SCAN is often half the real one."], "values": {"bulk_modulus_GPa": 164, "shear_modulus_GPa": 53.0, "young_modulus_GPa": 144, "poisson_ratio": 0.35, "elastically_stable": true, "elastic_constants_GPa": {"C11": 239, "C12": 139, "C13": 115, "C33": 263, "C44": 47.2}, "density_g_per_cm3": 6.06, "hydrostatic_bulk_modulus_GPa": 164, "bulk_modulus_bounds_GPa": [164, 164], "shear_modulus_bounds_GPa": [52.2, 53.8], "universal_anisotropy_index": 0.15, "bulk_over_shear_modulus": 3.1, "young_moduli_along_x_y_z_GPa": [147, 147, 194], "linear_compressibilities_along_x_y_z_per_TPa": [2.03, 2.03, 2.03], "longitudinal_sound_speed_km_per_s": 6.23, "transverse_sound_speed_km_per_s": 2.96, "mean_sound_speed_km_per_s": 3.33, "debye_temperature_K": 436, "minimum_lattice_thermal_conductivity_W_per_m_K": 1.3}, "structure": {"cell": {"a": 3.279, "c": 32.831}, "sites": [["Zn", "4e", 0, 0, 0.1713], ["Zn", "4f", "1/3", "2/3", 0.0928], ["In", "2a", 0, 0, 0], ["Ga", "2c", "1/3", "2/3", 0.25], ["O", "2b", 0, 0, 0.25], ["O", "4e", 0, 0, 0.1114], ["O", "4f", "1/3", "2/3", 0.0331], ["O", "4f", "1/3", "2/3", 0.19]], "relaxed_in": "r²SCAN", "starting_structure": "a calculated one from the Materials Project"}, "ground_state": {"method": "r²SCAN", "program": "dft", "energy_above_hull_meV_per_atom": 13, "magnetic_order": "none"}, "run_times": {"this_property": ["r²SCAN relaxation in a fixed cell for the elastic constants, 5 runs (26 atoms, 81 k-points): from 15 s (4 steps) to 44 s (5 steps) on 16 vCPUs (AMD EPYC), summing to 2.5 min."]}}